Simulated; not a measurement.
{"formula": "V4Mn3Ru", "space_group": "Pmmm", "property": "magnetic moments under pressure", "method": {"name": "r²SCAN, from cells of slightly less and more volume with the shape and atoms relaxed, at 0 K", "program": "dft", "known_error": "In our tests of r²SCAN on three strongly magnetic metals, the net moment's fall with pressure was within 12% of the measured one in two of them, but three times too small in YFe₂, and in 29 crystals whose d ln m/d ln V was 1 or more, another meta-GGA found no magnetic order in half, and typically differed by a factor of two in the rest."}, "notes": ["r²SCAN can give V, Cr or Mn moments that are too large, or that the real metal lacks, and may then make it far too soft. In one test, on ten metals in which a third or more of the atoms were of those elements and had at least 1 μB, three bulk moduli were 24 to 43% below the measured ones, and the rest within 18%.", "The remaining notes are on the crystal's structure and ground state.", "r²SCAN can give a metal moments that are too large, or that the real one lacks, and can choose the wrong order.", "r²SCAN's large moments on V made several metals' volumes over 5% too large in our tests."], "structure": {"cell": {"a": 2.998, "b": 4.225, "c": 8.477}, "sites": [["V", "1a", 0, 0, 0], ["V", "1c", 0, 0, 0.5], ["V", "2r", 0, 0.5, 0.2496], ["Mn", "1f", 0.5, 0.5, 0], ["Mn", "2s", 0.5, 0, 0.2483], ["Ru", "1h", 0.5, 0.5, 0.5]], "relaxed_in": "r²SCAN", "starting_structure": "a calculated one from the Alexandria database"}, "values": {"log_moment_slope_with_log_volume": 2.01, "hydrostatic_bulk_modulus_GPa": 113}, "ground_state": {"method": "r²SCAN", "program": "dft", "energy_above_hull_meV_per_atom": 8, "magnetic_order": "ferrimagnetic"}, "notes_on_the_results": {"notes": ["With 2% less and more volume (steps of 0.02 in ln V), and the shape and atoms relaxed, in the same magnetic order, the pressure changes by +2.30 and −2.23 GPa, which is a bulk modulus of 113 GPa. Each 1% of volume changes a by 0.28%, b by 0.36% and c by 0.36%.", "The integral of the spin density's size, which is 2.26 μB per atom, changes by −4.26% when squeezed and by +3.79% when stretched, so d ln m/d ln V is 2.01. The net moment changes by −0.055 and +0.062 μB per formula unit."]}, "run_times": {"this_property": ["r²SCAN relaxation in a fixed cell, 8 runs (8 atoms, 840 k-points, spin-polarised): from 21 s (1 step) to 45 s (3 steps) on 16 vCPUs (Intel Xeon), summing to 4.3 min."]}}